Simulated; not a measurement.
{"formula": "BiNbO4", "space_group": "P-1", "property": "point defect", "of": {"defect": "N on O's site", "site": ["O", "2i", 0.4209, 0.448, 0.2286]}, "method": {"name": "HSE06 supercell at one k-point, with the atoms held where r²SCAN left them after a search in PBEsol, and corrected for its size", "program": "VASP 6.6.1, with our DFT code for the band gap and the permittivities, and pydefect 0.10.1 for the correction", "known_error": "Only two deep acceptors' levels were checked, which were 0.06 and 0.13 eV deeper than measured."}, "notes": ["Only the nearest neighbours are listed, so longer bonds may be left out.", "In such a compound of Bi and Nb, HSE06's gap may be too wide as well as too narrow, and the levels' depths err with it.", "The remaining notes are on the crystal's structure and ground state.", "A real form can lie above another if it is made at high pressure or temperature. DFT can also misrank two forms, as r²SCAN puts rutile above anatase, and hcp Co above bcc.", "With spin–orbit coupling a gap in r²SCAN is usually too narrow, so it needn't be nearer the real one than the gap without."], "caution": "Some of these results are doubtful; see the notes after them.", "structure": {"cell": {"a": 5.543, "b": 7.651, "c": 7.973, "alpha": 77.79, "beta": 89.74, "gamma": 92.86}, "sites": [["Bi", "2i", 0.2169, 0.1667, 0.1264], ["Bi", "2i", 0.2651, 0.1219, 0.6282], ["Nb", "2i", 0.255, 0.6747, 0.1779], ["Nb", "2i", 0.2768, 0.6554, 0.6783], ["O", "2i", 0.0386, 0.8442, 0.6472], ["O", "2i", 0.0626, 0.4534, 0.7177], ["O", "2i", 0.0586, 0.894, 0.1765], ["O", "2i", 0.2011, 0.6704, 0.9515], ["O", "2i", 0.3434, 0.6808, 0.4472], ["O", "2i", 0.4209, 0.448, 0.2286], ["O", "2i", 0.4599, 0.1701, 0.8612], ["O", "2i", 0.4943, 0.104, 0.3219]], "relaxed_in": "r²SCAN", "starting_structure": "a measured one from the Crystallography Open Database"}, "values": {"host_band_gap_eV": 3.84, "stable_charges": null, "transition_levels": [{"charges": "+3/+2", "above_valence_band_eV": 0.62, "below_conduction_band_eV": 3.22}, {"charges": "+2/-1", "above_valence_band_eV": null, "below_conduction_band_eV": null}]}, "ground_state": {"method": "r²SCAN", "program": "our DFT code", "energy_above_hull_meV_per_atom": 8, "magnetic_order": "none"}, "notes_on_the_results": {"notes": ["Charges from +3 to −1 were calculated, in a supercell of 72 atoms whose images lie 9.7 Å apart. There, at one mean-value k-point, away from Γ, VASP relaxed 20 defect structures with PBEsol, and then, with r²SCAN, the best at each charge that the defect held. A relaxation stops, often at its first step in the second functional, once it is predicted to gain under 4 meV more in the first or 8 meV in the second, and that gain is counted. One that runs out of steps may have up to 50 meV left. The size correction (after Kumagai and Oba) uses a static permittivity of 23 to 68 by axis. Of three sites it is on the one that is lowest at a charge of −1, by 0.03 and 0.04 eV in PBEsol. Its other charges were started only there, and on another site its levels may differ. Of the eight sites that O has, only three were calculated.", "VASP then ran HSE06 on six of the defect's structures and on the perfect cell, with the atoms held. Those are the states that were stable in r²SCAN or might become so, and the hybrid hasn't tested any other charge. The valence-band top is the perfect cell's highest level, moved by r²SCAN's step from its k-point to the true top, and the gap of 3.8 eV is HSE06's by our DFT code. These values leave out spin–orbit coupling, which narrows the ground state's gap by 0.11 eV.", "The study in r²SCAN has these doubts. The closed shell at a charge of +1 came out unstable beside a stable open one, from whose structure it wasn't started. So a lower form or spin of it may have been missed, and its energy and levels aren't settled. The hybrid ran only on its structures, so a level beside a charge of +1 isn't settled here either.", "As the Fermi level rises through the gap, the defect's charge seems to go from +3 to +2, then −1. (+3/+2) lies 0.62 eV above the valence-band top and 3.22 eV below the conduction-band bottom. (+2/−1) isn't settled, and came out 1.27 eV above the valence-band top and 2.57 eV below the conduction-band bottom. It takes more than one electron at once (negative U), and there the charge +1 lies 0.29 eV higher and 0 lies 0.31 eV higher.", "Counting from the valence-band top, the study from r²SCAN's energies, in the same gap, has (+3/+2) at 0.67 eV; (+2/−1) at 1.15 eV. Not all of that study's levels are settled.", "At a charge of −1, it has 2 Nb at 1.94 to 1.98 Å, where O had 2 Nb at 1.97 Å. At a charge of +2, with one unpaired electron and 80% of the atoms' spin on one N and one O, it has 1 O at 1.35 Å and 1 Nb at 2.09 Å, where O had 2 Nb at 1.97 Å (of which 1 Nb is now 2.17 Å away), and lies 0.3 Å off the site, and one O atom has moved 1.1 Å towards the defect's site. At a charge of +3, it has 1 O at 1.26 Å and 1 Nb at 2.10 Å, where O had 2 Nb at 1.97 Å (of which 1 Nb is now 2.21 Å away), and lies 0.3 Å off the site, and one O atom has moved 1.4 Å towards the defect's site.", "At a charge of +3, HSE06 leaves a force of 2.0 eV/Å, net of any in the perfect cell, on an atom, so that state might gain up to some tenths of an eV by relaxing.", "The remaining notes are on the crystal's structure and ground state.", "The crystal lies 8 meV per atom above another structure of this formula, a measured one (COD 1532718) in space group Pnna.", "Without spin–orbit coupling, a wide gap in r²SCAN of an oxide of Bi is typically within about 10% of the measured edge of absorption."]}, "run_times": {"this_property": ["Our DFT code, r²SCAN single point (24 atoms, 30 k-points): 16 s on 4 vCPUs (AMD EPYC).", "Our DFT code, HSE06 single point with band energies (24 atoms, 18 k-points, bands at 1 k-point): 85 s on 16 vCPUs (AMD EPYC).", "Our DFT code, r²SCAN single point with band energies (24 atoms, 64 k-points, bands at 4 k-points): 11 s on 16 vCPUs (AMD EPYC).", "Our DFT code, r²SCAN DFPT Γ-point phonons, permittivity and Born charges with their ground state (24 atoms, 30 k-points, further k-points of its own for the field's response): 92 s on 16 vCPUs (AMD EPYC).", "pydefect, finite-size charge corrections, 34 runs: 2 to 4 s each on 4 vCPUs, summing to 87 s.", "Its runs, timed or not, include those on the perfect crystal, and the semilocal search for the defect's structures."]}}